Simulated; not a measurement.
{"formula": "MgGeO3", "space_group": "Cmcm", "property": "large polarons", "method": {"name": "r²SCAN, by Fröhlich's model and Feynman's solution of it, from the band masses, the Born charges and the vibrations at Γ", "program": "dft", "known_error": "In our tests on six simple semiconductors and halides, the electrons' coupling lay within 20% of the value that follows from measurements in five (listed by Devreese, arXiv:cond-mat/0004497) and was half of it in CuCl (whose measured phonon we took from memory), and holes, edges of d or f bands and compounds of Pb, Bi or Po weren't tested."}, "notes": ["Masses are in electron masses, at the polar phonons' energy from each band edge, and α is the Fröhlich coupling. The model leaves out short-range forces, which can trap a carrier whatever its α.", "Here k is in the reciprocal vectors of the cell that is given.", "The remaining notes are on the crystal's structure and ground state.", "The gap in r²SCAN is typically 20 to 30% too narrow, by our tests."], "caution": "The crystal's structure or ground state is in some doubt; see the notes after the results.", "structure": {"cell": {"a": 2.809, "b": 9.342, "c": 6.931}, "sites": [["Mg", "4c", 0, 0.26, 0.25], ["Ge", "4a", 0, 0, 0], ["O", "4c", 0, 0.9169, 0.25], ["O", "8f", 0, 0.3691, 0.5599]], "relaxed_in": "r²SCAN", "starting_structure": "a calculated one from the Materials Project"}, "values": {"electron_frohlich_coupling": 1.69, "electron_polaron_binding_meV": 132, "electron_polaron_mass_m_e": 0.43, "hole_frohlich_coupling": 4.26, "hole_polaron_binding_meV": 349, "hole_polaron_mass_m_e": 6.0, "mean_longitudinal_polar_phonon_meV": 77}, "ground_state": {"method": "r²SCAN", "program": "dft", "energy_above_hull_meV_per_atom": 140, "magnetic_order": "none"}, "notes_on_the_results": {"notes": ["ε∞ is 3.65 and ε₀ is 20.5, and 1/ε∞ − 1/ε₀, as a mean over directions, is 0.220. The longitudinal polar modes that screen most lie between 56 and 96 meV.", "Electrons, at Γ: the conductivity mass is 0.32, and α uses ⟨√m⟩² = 0.32. Summed over the polar modes, α is 1.69, and with a mean phonon of 76 meV the length √(ħ/2mω) is 12.5 Å. The polaron is bound by 132 meV, and its mass is 0.43.", "Holes, at a point near k = (0.1, 0, 0): the conductivity mass is 2.0, and α uses ⟨√m⟩² = 2.1. Summed over the polar modes, α is 4.26, and with a mean phonon of 77 meV the length √(ħ/2mω) is 4.9 Å. The polaron is bound by 349 meV, and its mass is 6.0. So heavy a carrier, with so short a length, may really be a small polaron, which this model doesn't describe. Another valley at a point near k = (0.43, 0, 0.42), 0.09 eV further from the gap, is left out. At Γ the valence bands are within 0.02 eV of this edge, which a parabola with that conductivity mass wouldn't be, so the holes' values are rough.", "The remaining notes are on the crystal's structure and ground state.", "The crystal lies 140 meV per atom above another structure of this formula, a measured one (COD 9000963) in space group C2/c."]}, "run_times": {"this_property": ["r²SCAN DFPT Γ-point phonons, permittivity and Born charges with their ground state (10 atoms, 120 k-points, further k-points of its own for the field's response): 12 s on 16 vCPUs (AMD EPYC).", "r²SCAN single point with band energies, 6 runs (10 atoms, 120 k-points): from 6 s (bands at 1 k-point) to 9 s (bands at 99 k-points) on 4 vCPUs (AMD EPYC), summing to 41 s.", "Together these used 5.9 vCPU-minutes."]}}